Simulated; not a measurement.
{"material": "amorphous As₁₆Te₅₈Se₂₆", "nominal_atomic_percent": {"As": 16.0, "Se": 26.0, "Te": 58.0}, "how_its_cells_were_made": "A learned potential (a NEP) cooled 6 melts of about 100 atoms (starting temperature 1200 K) at 0.7 K/ps, under 0.3 GPa, and another, PET-MAD, annealed them. VASP, in r²SCAN+rVV10 without spin, then relaxed each glass's atoms and volume at 0 K. The melts were cooled under a load, which was chosen to bring six trial glasses near their measured densities. So fast a quench leaves more disorder than a real glass has, and the composition may really crystallise or unmix.", "cell": "Number 2 of 6. One cell's values scatter about the glass's.", "atoms_in_the_cell": {"As": 16, "Se": 26, "Te": 58}, "structure": {"method": "A learned potential's quench, last relaxed in r²SCAN+rVV10 by our DFT code.", "cubic_cell_side_angstrom": 14.964, "positions_angstrom": {"As": [[2.28, 3.13, 0.92], [13.64, 0.27, 1.23], [10.11, 13.21, 7.36], [7.73, 4.09, 5.34], [13.88, 7.88, 5.07], [1.82, 7.06, 11.4], [14.76, 9.92, 0.35], [13.45, 6.81, 8.39], [0.83, 2.92, 4.34], [6.68, 3.83, 8.95], [9.22, 10.46, 4.95], [12.86, 3.83, 6.71], [1.61, 0.13, 6.45], [14.95, 3.21, 14.81], [2.29, 2.3, 11.72], [12.72, 14.6, 9.45]], "Se": [[13.86, 8.91, 7.26], [13.07, 13.02, 0.56], [7.75, 10.88, 3.05], [0.65, 6.24, 5.57], [9.02, 2.06, 5.36], [13.5, 10.18, 13.23], [14.63, 1.06, 5.36], [2.24, 6.2, 9.24], [11.76, 5.99, 6.86], [11.44, 1.26, 0.87], [0.83, 0.2, 8.75], [0.18, 9.65, 3.97], [8.49, 4.85, 7.54], [8.55, 3.08, 11.57], [10.11, 12.71, 4.94], [10.63, 14.18, 10.5], [8.88, 11.48, 12.08], [3.14, 1.32, 14.51], [13.83, 3.5, 3.12], [1.9, 1.52, 2.65], [4.37, 3.38, 11.58], [14.8, 0.87, 14.17], [12.02, 4.41, 12.51], [4.75, 3.35, 7.61], [1.03, 4.13, 12.82], [12.31, 14.01, 7.11]], "Te": [[4.38, 6.41, 5.4], [5.43, 2.42, 14.06], [6.64, 12.96, 4.33], [8.41, 6.65, 13.74], [2.82, 8.63, 6.99], [7.7, 10.63, 7.46], [9.15, 5.9, 4.0], [3.88, 10.1, 3.18], [1.05, 12.56, 6.0], [7.15, 12.71, 10.65], [7.17, 10.13, 13.48], [4.44, 13.34, 8.07], [11.91, 7.89, 10.26], [10.36, 10.76, 8.29], [1.37, 2.75, 9.06], [6.63, 1.52, 1.67], [4.51, 10.59, 5.99], [4.25, 0.13, 10.28], [11.45, 8.81, 14.03], [0.87, 7.62, 14.75], [5.27, 10.32, 11.27], [7.79, 7.47, 10.11], [11.3, 9.49, 2.97], [6.52, 14.84, 6.99], [13.81, 3.38, 10.52], [2.05, 12.69, 3.37], [1.96, 11.37, 14.73], [10.23, 4.28, 2.05], [0.84, 9.48, 10.85], [6.81, 7.49, 1.01], [12.02, 13.27, 13.1], [6.59, 14.92, 12.62], [8.08, 1.65, 9.44], [10.96, 0.87, 13.34], [14.57, 5.95, 1.68], [5.03, 6.67, 9.52], [4.61, 14.25, 2.98], [13.09, 11.22, 4.24], [14.18, 12.27, 9.66], [8.52, 4.11, 14.85], [13.28, 6.67, 12.36], [5.91, 8.26, 4.17], [4.75, 5.64, 0.96], [2.97, 13.23, 11.89], [3.98, 9.47, 0.15], [6.06, 12.09, 0.27], [11.5, 2.72, 4.71], [8.06, 14.0, 14.81], [1.97, 6.17, 3.35], [0.17, 13.56, 11.93], [7.99, 7.63, 7.34], [9.84, 5.29, 10.97], [11.8, 2.57, 8.75], [5.46, 3.8, 2.93], [5.04, 1.73, 5.59], [4.41, 7.56, 12.11], [10.19, 10.66, 0.72], [2.87, 10.44, 9.26]]}}, "density": {"method": "The volume that VASP's r²SCAN+rVV10 gave after the learned potential's quench.", "known_error": "It was about 4% under the measured density in 32 chalcogenide glasses and films.", "g_per_cm3": 5.28}, "thermal_conductivity": {"method": "Calculated by the harmonic theory of Allen and Feldman, in r²SCAN+rVV10 without spin, by our plane-wave PAW DFT code. That relaxed the cell's atoms again at its volume, to 0.003 eV/Å, and found its force constants by perturbation theory, at 300 eV and Γ. They were interpolated to 4×4×4 wavevectors. The long-ranged forces of the Born charges are left out in this cell, where the filled and empty levels at that k-point, which may be a defect's, lie within 0.5 eV, and the levels there are smeared by 0.05 eV. A mode's diffusivity sums its couplings to the others by the heat flux, and we gave that sum's delta function a Gaussian's standard deviation of 0.29 meV, which is four spacings of the lower half of the modes. The modes have Bose–Einstein statistics, and the structure is frozen at every temperature. Anharmonicity, the long free paths of sound waves, any electrons' heat and a film's interfaces are left out.", "known_error": "It usually reads low, and it failed its check on changes. For about 35 chalcogenide glasses and films at room temperature, it gave a median of about 0.75 of the measured value, and 0.6 to 1.15 for eight in ten. Most bulk selenides read about 0.7, as did Ge₂Sb₂Te₅, the best-measured film, while one laboratory's films and two Te-rich glasses mostly read high. It followed the changes among bulk Ge–Ga–Se glasses, but among like tellurides it did worse than assuming none. Other temperatures are unchecked, and many such glasses soften or crystallise below 600 K.", "at_300_k_w_per_m_k": 0.133, "along_x_y_and_z_at_300_k_w_per_m_k": [0.127, 0.129, 0.143], "by_temperature_w_per_m_k": {"100 K": 0.125, "150 K": 0.13, "200 K": 0.132, "250 K": 0.132, "300 K": 0.133, "400 K": 0.133, "500 K": 0.134, "600 K": 0.134}}, "run_times": ["r²SCAN+rVV10 relaxation, perturbation theory and Allen–Feldman sums in our DFT code (100 atoms): 3,165 s on 16 vCPUs (AMD EPYC)."]}